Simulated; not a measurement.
{"fragment": "Co(tmeda)Cl2", "formula": "CoC6H16N2Cl2", "covered_by": "CH3*, 8 in the cell, or 5.4 a nm²", "abbreviations": {"tmeda": "tetramethylethylenediamine, C6H16N2"}, "face": "CoSi₂(111)", "about": "Part of a network of reactions for the thermal atomic layer deposition of CoSi2 on itself. The slab was cut from the crystal at rev-vdW-DF2's lattice (a = 5.349 Å), and is 10.7 Å thick, with its lowest 50% of atoms held and Si outermost. In rev-vdW-DF2 it had the lowest surface energy of 18 endings of 9 low-index faces that aren't polar, each in its smallest cell, at chemical potentials midway between those of the film's equilibria with its two neighbouring solids. In rev-vdW-DF2's tests of this slab with Cl, CO and an adatom, a finer k-mesh than the energies' moved an energy of adsorption by up to 0.02 eV (1.6%), a wider cell (where the site was the same) by 0.01 eV (1.2%), and more held layers by 0.09 eV (7.5%), where the percentages are of those energies' mean size.", "method": "Plane-wave PAW DFT in our DFT code. rev-vdW-DF2 made the structures and vibrations, from starts that learned potentials proposed, and r²SCAN+rVV10, optB88-vdW and RPBE are single points on those structures. optB88-vdW is close kin to rev-vdW-DF2, so their agreement shows little. RPBE has no dispersion, so it binds large fragments too weakly, to the slab and to each other. A star marks what is adsorbed. Energies are electronic, with no zero-point energy unless they say so. PET-MAD ran with D3 dispersion. The slab is Co48Si96, with its lowest 72 atoms held, in a cell of 1.49 nm² by 30 Å, with a dipole correction. Its k-mesh is 2×2 shifted for structures and 3×3 shifted for energies, which are extrapolated from a Gaussian smearing of 0.2 eV. Each energy had a search for lower electronic states. rev-vdW-DF2's also tested for a magnet, and the other methods have spin only where it found one. In a bond or a structure the slab's atoms are marked (s) and the layer's (l), and z is from the slab's highest atom under the layer alone. Atoms count as bonded within 1.22 times the sum of their covalent radii plus 0.1 Å, and hollows of different stacking aren't told apart. Wavenumbers are with the slab held still, so by the reduced mass the stretch of a bond to one of its atoms is too low, by up to about half where that atom is much the lighter. The layer is held still too, so the stretch of a heavy atom's bond to one of its light atoms can be several times too low. The layer's copies are spectators, and whatever the equation names is added to them. Every structure has that same count, which stay whole on the slab but are arranged anew, and its energy is taken against the layer alone, as its own search arranged it, which needn't be the lowest way. What is added can squeeze the spectators into the rest of a small cell, which can cost more than on a wide face at this coverage. Only a metal atom that is added, bare or in a complex, may bond to spectators, and not if one of its ligands is their like. Any other bond to one counts as another species, and so as another step. Whether such a layer would form, or last at a process's temperature, isn't tested here.", "the_layer_alone_in_rev-vdW-DF2": {"copies_by_their_bonds": {"C to 1 Si": 8}, "it_rebuilds_the_face": "It moves atoms of the slab by up to about 0.9 Å."}, "known_errors": ["Against 9 binding energies of H, O and small molecules on Ru, Rh and Ir, derived from measurements, the mean absolute error was 0.33 eV (29% of the mean size) in rev-vdW-DF2, 0.49 (43%) in r²SCAN+rVV10, 0.33 (29%) in optB88-vdW and 0.29 (25%) in RPBE. In rev-vdW-DF2, all of them were too strong. RPBE's error is mostly that of NH₃ and two alkanes, which it binds too weakly or not at all. In rev-vdW-DF2, 7 differences between them of over 0.2 eV (0.61 on average) were 25% off, and 100% had the right sign. So rev-vdW-DF2 missed our pass mark (0.2 eV and 25%, with differences under 50% off and 85% right in sign). Trends between faces are barely tested. No measured case had a halogen, a precursor or a large ligand, or was on Mo or a compound.", "In all 26 whole reactions that were checked against tabulated enthalpies (of metal halides, carbonyls and RuO₄), all four methods put the way from the gaseous precursor to the film too far uphill, by a mean 1.6 to 1.9 eV a molecule (47% to 57% of the mean size). Their spread doesn't show this error, and how it's shared among the steps is unknown.", "That check is of clean faces. Among spectators only two values were checked, water's binding among O on Ru and CO's barrier to burning among O on Rh (with 0.44 of a layer, against the measured 0.5), and the mean absolute error was 0.18 eV (20% of the mean size) in rev-vdW-DF2, 0.33 (37%) in r²SCAN+rVV10, 0.18 (21%) in optB88-vdW and 0.27 (30%) in RPBE. These are too few for a pass.", "A lower arrangement may exist. A fragment that is no step's reactant has seldom had such a start.", "Of 161 random states and tops on covered faces, a search twice as long from another seed found one lower by over 0.1 eV for 29 (18%), by 1.12 eV at most, and only a higher one for 25. It found one for 1 of the 2 that had none.", "In 14 random cases with no spin in the narrower cells, VASP's r²SCAN+rVV10 gave the saddles' heights over their two ends within 0.008 eV of this program's on average (1.0% of their mean size), and 0.04 eV at worst."], "search": "The learned potential PET-MAD relaxed 112 starts, and then 64 changes to the lowest. The starts brought the free molecule down onto the layer or into a hole in it, or took its poses from the clean face, so a lower form may lie behind a barrier. One more had DFT's state on the clean face, held while the spectators settled. Some were set aside, as it broke up (11 starts). Another learned potential relaxed the lowest again. DFT relaxed 7 of the proposed structures.", "reaction": "Co(tmeda)Cl2(g) → Co(tmeda)Cl2*", "its_energy_eV": {"covered": {"rev-vdW-DF2": -2.4, "r²SCAN+rVV10": -2.07, "optB88-vdW": -2.55, "RPBE": -0.08, "range": "2.47 eV, 139% of their mean size (0.48 eV without RPBE)", "signs": "agree"}}, "in_rev-vdW-DF2": {"bonded": "Co to 1 Co and 2 Si; Cl to 1 Si (×2)", "bonds_to_the_slab_Å": {"Co1–Si(s)": [2.25, 2.6], "Co1–Co(s)": [2.54], "Cl26–Si(s)": [2.21], "Cl27–Si(s)": [2.24]}, "own_bonds_Å": {"C2–N6": 1.46, "N6–C7": 1.46, "N6–C11": 1.46, "C11–C14": 1.53, "Co1–N17": 2.09, "C14–N17": 1.5, "N17–C18": 1.48, "N17–C22": 1.48, "Co1–Cl26": 2.61, "Co1–Cl27": 2.42}, "bader_charge_e": -0.89, "bader_charges_e": {"Co1": 0.39, "C2": 0.34, "N6": -0.95, "C7": 0.34, "C11": 0.32, "C14": 0.28, "N17": -0.93, "C18": 0.3, "C22": 0.29, "Cl26": -0.71, "Cl27": -0.69}, "work_function_eV": {"the_layer_alone": 4.21, "with_it": 3.8}, "moment_of_the_cell_μB": 1.29, "to_the_nearest_spectators_Å": ["H24–H(l) 2.08", "H16–C(l) 2.62", "Cl27–H(l) 2.65"], "structure_Å": "Co1 0.00 0.00 1.47; C2 -0.47 -4.12 4.90; H3 -0.39 -4.41 5.95; H4 -0.77 -5.02 4.32; H5 0.53 -3.81 4.54; N6 -1.41 -3.02 4.77; C7 -2.72 -3.41 5.27; H8 -3.14 -4.27 4.71; H9 -2.64 -3.69 6.33; H10 -3.43 -2.57 5.19; C11 -1.48 -2.52 3.39; H12 -2.13 -3.18 2.76; H13 -0.48 -2.57 2.94; C14 -2.01 -1.09 3.31; H15 -2.71 -0.91 4.15; H16 -2.58 -0.96 2.37; N17 -0.97 -0.02 3.32; C18 -0.07 -0.17 4.48; H19 0.44 -1.13 4.46; H20 -0.65 -0.11 5.42; H21 0.67 0.64 4.46; C22 -1.68 1.27 3.49; H23 -0.94 2.09 3.52; H24 -2.35 1.45 2.64; H25 -2.26 1.27 4.43; Cl26 1.41 2.11 2.09; Cl27 1.82 -1.42 2.19; Co(s) 0.54 0.47 -0.97; Si(s) -1.64 0.53 0.02; Si(s) 1.59 -1.40 -0.04; Si(s) 1.61 2.40 -0.10; H(l) -4.39 1.54 2.29; C(l) -5.10 -1.48 1.90; H(l) 3.83 0.31 2.28"}, "notes": ["So that value says nothing of the layer's effect, and isn't given."], "doubts": ["Some of these results are doubtful; see the notes after them."], "notes_on_the_results": {"doubts": ["Co(tmeda)Cl2*, with the layer, moves an atom of the slab by about 0.98 Å, so it doesn't simply lie on the face as that was cut."]}, "run_times": ["a search for a fragment's layers with the learned potential PET-MAD (224 atoms): 6,232 s on 16 vCPUs (AMD EPYC).", "anneals by molecular dynamics, and relaxations with a learned potential, and not DFT (176 atoms): 115 s on one shared H100.", "relaxations with a learned potential, and not DFT, 2 runs (176 to 203 atoms): 1 to 2 s each on one shared H100.", "rev-vdW-DF2 relaxation of a slab in our DFT code, 12 runs (176 to 203 atoms): 101 to 2,299 s each on 16 vCPUs (AMD EPYC, Intel Xeon, Intel Xeon 6975P-C).", "rev-vdW-DF2 single point on a slab in our DFT code, with a search for lower electronic states, 3 runs (176 atoms): 54 to 1,195 s each on 16 vCPUs (AMD EPYC, Intel Xeon).", "a search for a fragment's poses with the learned potential PET-MAD (171 atoms): 2,163 s on 16 vCPUs (Intel Xeon).", "a search for a fragment's poses among spectators with the learned potential PET-MAD (203 atoms): 4,209 s on 16 vCPUs (Intel Xeon).", "a search for spectators' places around a held fragment with the learned potential PET-MAD (203 atoms): 521 s on 16 vCPUs (AMD EPYC).", "r²SCAN+rVV10 single point on a slab in our DFT code, with a search for lower electronic states (176 atoms): 305 s on 16 vCPUs (AMD EPYC).", "optB88-vdW single point on a slab in our DFT code, with a search for lower electronic states (176 atoms): 122 s on 16 vCPUs (AMD EPYC).", "RPBE single point on a slab in our DFT code, with a search for lower electronic states (176 atoms): 102 s on 16 vCPUs (Intel Xeon).", "rev-vdW-DF2 single point on a slab in our DFT code, with a search for lower electronic states, 2 runs (203 atoms): 328 to 353 s each on 32 vCPUs (AMD EPYC).", "rev-vdW-DF2 force constants of an adsorbate by finite differences in our DFT code, 5 runs (203 atoms): 1,775 to 4,528 s each on 16 vCPUs (AMD EPYC, Intel Xeon).", "r²SCAN+rVV10 single point on a slab in our DFT code, with a search for lower electronic states, 2 runs (203 atoms): 803 to 934 s each on 32 vCPUs (AMD EPYC).", "optB88-vdW single point on a slab in our DFT code, with a search for lower electronic states, 2 runs (203 atoms): 402 to 404 s each on 32 vCPUs (AMD EPYC).", "RPBE single point on a slab in our DFT code, with a search for lower electronic states, 2 runs (203 atoms): 286 to 390 s each on 32 vCPUs (AMD EPYC, Intel Xeon).", "rev-vdW-DF2 relaxation with a molecule's height held in our DFT code, with the learned potential PET-MAD choosing the steps (203 atoms): 512 s on 16 vCPUs (AMD EPYC)."]}